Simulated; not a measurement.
{"material": "amorphous HfO₂", "defect": "interstitial F", "method": "These results are calculated by density functional theory, in the hybrid HSE06 unless a key names another functional. The film is modelled by 6 periodic cells, with no surface, which were chosen from 12 for a low energy and a wide gap. First the learned potential PET-MAD-S 1.6 quenched them from the melt at about 70 K/ps, with springs to keep hot anions from pairing. r²SCAN then aged each by keeping whichever of over 100 local disturbances lowered it, and r²SCAN+rVV10 relaxed it to zero stress. Plain r²SCAN then relaxed its atoms once more. Each site is a random hollow of a cell. The film only relaxes about the defect, and isn't melted or annealed with it, so an impurity that was there during growth may be bonded otherwise. The search can move the defect by a bond or more, and to another place at each charge. Our plane-wave PAW DFT code relaxed each charge at fixed volume and spin, first in r²SCAN (500 eV) from distorted starts and from the neighbouring charges' structures, and then in HSE06 (450 eV) from the best of those, at Γ. Spin–orbit coupling and zero-point motion are left out. Charged cells have Kumagai and Oba's correction, and vertical levels that of Gake et al., both in our own code, with the film's dielectric constants from perturbation theory in r²SCAN, at Γ in one to three of its cells.", "known_error": "In our tests, mostly on vacancies, H and main-group guests in oxides and nitrides, a site's thermodynamic level in HSE06 moved by 0.05 eV in VASP at the same structures (root mean square), by 0.2 in a cell four times as large, and by 0.2 with 60% more starts, which moved a mean of six sites by 0.1. Most hardly moved, and a few by 1 eV or more. Those starts moved HSE06's vertical levels by 0.4 eV, and formation energies in both HSE06 and r²SCAN by 0.2, apart from two sites in Si₃N₄. Where we compared them, HSE06's gaps of such cells lay from about 1.5 eV under measured ones (SiO₂ and AlN) to about 1 over (Nb₂O₅), so whether a level near an edge is in a real film's gap isn't settled.", "check_against_measurements": "In HSE06, eleven vertical levels in amorphous oxides were 0.9 eV from measured absorption, photoemission and detrapping energies (root mean square), which misses our bar of 0.6, though an absorption also has the attraction that these leave out. The error in a change was 1.2 eV, against 2.1 for predicting none. HSE06's thermodynamic levels in two silicate glasses failed against redox potentials in melts: under 80% of pairs were in order, and changes were worse than predicting none. A melt compensates each charge and these cells don't, and the errors follow the defect's charge, by about 1 eV for each unit.", "definitions": "A level is the Fermi level at which two relaxed charges are equal in energy, whatever barrier lies between them. A vertical level keeps the atoms of its first charge, and has no attraction between electron and hole. Each method's edges are its own highest filled and lowest empty levels of the same cell with nothing added. They can be tail states, and they and the film's own traps can lie on the miscoordinated atoms that a fast quench leaves. U is the level at which a charge gains an electron less that at which it loses one. It is given only at sites where every carrier is on or beside the defect, so its mean needn't be the difference of the mean levels. A carrier counts as spread if under about half of it lies in a sphere of 15 atoms' volume. So small a cell can't hold a shallow, hydrogen-like state. A state with no unpaired electron is spin-restricted. Each method has its own state of each charge, which is the lowest that it found, except that one with a spread carrier has to be 0.7 eV lower to count, and one with a carrier trapped elsewhere 0.5 eV. Charges that weren't tried can be lower, as the film itself can trap further carriers. A bond is any contact within 0.45 Å of the covalent radii's sum that no third atom bridges at over 80°. Formation energies have the Fermi level at the method's own valence edge, and exchange atoms with F₂ molecules. They leave out what the glass itself gained, where undoing the defect shows a gain. An atom's spin or share is that in its Voronoi cell.", "charges_tried": ["0", "−1"], "site": "5 of 6", "place_angstrom": [8.96, 9.91, 2.16], "the_host_cells_atoms_by_number_of_bonds_in_r2scan": {"Hf": {"5": 1, "6": 17, "7": 16, "8": 1, "9": 1}, "O": {"2": 2, "3": 48, "4": 22}}, "structure_before_relaxing_made_from_the_r2scan_host": {"lattice_angstrom": [[11.121, 0.202, -0.323], [0.203, 11.042, -0.149], [-0.323, -0.149, 10.817]], "positions_angstrom": {"Hf1": [4.98, 5.27, 3.17], "Hf2": [10.66, 5.91, 9.07], "Hf3": [10.78, 9.32, 4.62], "Hf4": [8.72, 0.39, 9.89], "Hf5": [2.32, 7.56, 9.04], "Hf6": [1.1, 0.61, 3.82], "Hf7": [5.89, 2.84, 9.09], "Hf8": [9.4, 3.11, 7.99], "Hf9": [2.0, 3.44, 8.98], "Hf10": [10.93, 4.09, 4.29], "Hf11": [3.6, 10.79, 1.56], "Hf12": [7.27, 9.58, 3.83], "Hf13": [7.41, 6.51, 8.43], "Hf14": [3.95, 2.83, 0.96], "Hf15": [3.06, 3.45, 5.33], "Hf16": [5.07, 8.08, 0.46], "Hf17": [4.77, 7.04, 6.09], "Hf18": [9.9, 5.91, 1.85], "Hf19": [1.32, 6.04, 6.31], "Hf20": [1.15, 1.34, 0.29], "Hf21": [9.69, 2.65, 1.61], "Hf22": [2.74, 8.35, 3.7], "Hf23": [10.43, 8.99, 8.41], "Hf24": [6.66, 0.23, 1.15], "Hf25": [2.11, 5.66, 0.87], "Hf26": [8.87, 1.4, 5.24], "Hf27": [3.83, 10.67, 5.91], "Hf28": [0.79, 0.04, 7.75], "Hf29": [7.2, 9.42, 6.94], "Hf30": [5.41, 1.33, 4.02], "Hf31": [8.52, 8.48, 0.38], "Hf32": [6.93, 5.32, 0.62], "Hf33": [4.43, 10.72, 9.2], "Hf34": [6.43, 3.91, 5.71], "Hf35": [0.59, 8.79, 1.26], "Hf36": [8.18, 6.65, 5.09], "O37": [8.67, 4.35, 1.07], "O38": [10.14, 7.97, 1.64], "O39": [5.57, 1.1, 10.1], "O40": [9.6, 5.77, 3.84], "O41": [1.12, 7.64, 5.08], "O42": [0.56, 7.69, 10.29], "O43": [5.56, 6.47, 1.66], "O44": [5.19, 10.17, 0.38], "O45": [9.01, 8.42, 4.2], "O46": [1.25, 2.38, 4.8], "O47": [3.94, 3.25, 9.78], "O48": [5.96, 7.8, 7.59], "O49": [0.91, 9.47, 3.23], "O50": [6.46, 4.76, 9.46], "O51": [1.7, 5.43, 9.55], "O52": [2.92, 0.15, 7.9], "O53": [0.31, 6.98, 7.92], "O54": [10.58, -0.02, 9.11], "O55": [3.12, 10.57, 3.61], "O56": [3.07, 6.75, 7.3], "O57": [9.07, 7.45, 9.44], "O58": [3.5, 6.95, 0.02], "O59": [9.49, 2.67, 3.74], "O60": [3.82, 1.52, 5.39], "O61": [0.0, 3.83, 8.78], "O62": [4.81, 3.33, 3.99], "O63": [5.56, 10.47, 4.6], "O64": [1.73, 7.18, 2.15], "O65": [0.06, 5.55, 0.54], "O66": [4.97, 1.23, 2.02], "O67": [7.13, 9.21, 1.81], "O68": [4.55, 5.03, 5.66], "O69": [10.21, 1.58, 6.78], "O70": [8.44, 3.38, 6.28], "O71": [6.57, 8.01, 5.03], "O72": [6.51, 7.24, 10.26], "O73": [10.36, 2.31, -0.39], "O74": [5.53, 10.49, 7.42], "O75": [10.8, 5.14, 6.0], "O76": [7.87, 2.03, 8.84], "O77": [2.0, 3.34, 0.27], "O78": [7.16, 0.42, 3.14], "O79": [8.53, 7.67, 6.91], "O80": [7.39, 10.06, 10.35], "O81": [1.75, 4.89, 4.66], "O82": [3.7, 8.69, 5.56], "O83": [8.36, -1.0, 8.35], "O84": [6.99, 5.67, 6.59], "O85": [2.42, 1.56, 2.18], "O86": [3.38, 4.58, 2.01], "O87": [4.05, 6.82, 4.01], "O88": [1.18, 1.61, 9.02], "O89": [6.84, 5.29, 4.09], "O90": [5.77, 3.83, 1.31], "O91": [3.92, 8.78, 2.04], "O92": [2.39, 3.99, 7.09], "O93": [8.87, 5.04, 8.53], "O94": [8.27, 1.39, 0.86], "O95": [10.12, 9.84, -0.04], "O96": [8.08, 10.58, 5.48], "O97": [11.11, 1.24, 1.8], "O98": [1.44, 9.28, 8.47], "O99": [1.82, 10.35, 0.72], "O100": [5.49, 3.0, 7.24], "O101": [10.67, 9.74, 6.53], "O102": [1.69, 10.79, 5.66], "O103": [6.91, 2.06, 5.01], "O104": [10.45, 11.26, 4.11], "O105": [3.31, 0.96, -0.1], "O106": [8.13, 6.72, 1.45], "O107": [3.96, 8.71, 9.39], "O108": [11.02, 4.19, 2.27], "F109": [8.96, 9.91, 2.16]}}, "gap_in_hse06_ev": 5.72, "gap_in_r2scan_ev": 4.56, "levels": [{"charges": "0/−1", "above_valence_edge_in_hse06_ev": 1.03, "below_conduction_edge_in_hse06_ev": 4.69, "above_valence_edge_in_r2scan_ev": 0.38, "notes_on_hse06": ["Here a carrier lies mainly on the film's atoms beyond the defect's first neighbours at charge 0, in a trap that the film has anyway or that the defect made."]}], "states_in_hse06": [{"charge": "0", "unpaired_electrons": 1, "carriers": "some trapped elsewhere in the film", "lowest_of_the_charges_tried_at_fermi_levels": "below 1.03 eV", "formation_energy_in_hse06_ev": -1.33, "formation_energy_in_r2scan_ev": -1.8, "bonds_of_the_added_F": "Hf at 2.19, Hf at 2.20, Hf at 2.75 Å", "atoms_with_most_spin": [{"atom": "O98", "spin": 0.52, "from_the_added_atom_angstrom": 6.1, "bonds": "Hf at 2.09, Hf at 2.17, Hf at 2.29 Å"}, {"atom": "O101", "spin": 0.44, "from_the_added_atom_angstrom": 4.1, "bonds": "Hf at 2.10, Hf at 2.12, Hf at 2.29 Å"}], "other_minima": [{"uncorrected_energy_over_this_in_hse06_ev": 0.13, "unpaired_electrons": 1}], "unpaired_electrons_tried_in_either_method": [1], "starts": {"HSE06": 3, "r²SCAN": 21}, "largest_force_ev_per_angstrom": 0.033, "relaxed_positions_of_atoms_that_moved_over_0.15_angstrom": {"Hf3": [10.58, 9.45, 4.33], "Hf12": [7.38, 9.44, 3.73], "Hf19": [1.06, 6.38, 6.2], "Hf23": [10.24, 8.96, 8.34], "Hf29": [7.08, 9.4, 6.78], "Hf36": [8.37, 6.48, 5.18], "O38": [10.22, 7.87, 1.52], "O40": [9.43, 5.58, 3.62], "O41": [0.99, 7.82, 4.91], "O45": [9.02, 8.15, 4.26], "O54": [10.48, -0.09, 8.94], "O56": [2.9, 6.72, 7.18], "O61": [0.03, 3.9, 8.52], "O63": [5.74, 10.43, 4.86], "O67": [6.92, 9.08, 1.75], "O75": [10.38, 5.63, 5.77], "O78": [7.01, 0.32, 3.13], "O81": [1.62, 4.93, 4.95], "O83": [8.22, -0.98, 8.26], "O92": [2.65, 3.46, 7.19], "O96": [8.37, 10.45, 5.32], "O98": [1.31, 9.2, 8.17], "O104": [10.63, 11.45, 4.2], "O107": [3.81, 8.75, 9.4], "F109": [9.23, 9.93, 2.66]}}, {"charge": "−1", "unpaired_electrons": 0, "lowest_of_the_charges_tried_at_fermi_levels": "above 1.03 eV", "formation_energy_in_hse06_ev": -0.31, "formation_energy_in_r2scan_ev": -1.42, "correction_included_in_hse06_ev": 0.02, "bonds_of_the_added_F": "Hf at 2.20, Hf at 2.26, Hf at 2.67 Å", "unpaired_electrons_tried_in_either_method": [0], "starts": {"HSE06": 2, "r²SCAN": 10}, "largest_force_ev_per_angstrom": 0.031, "relaxed_positions_of_atoms_that_moved_over_0.15_angstrom": {"Hf3": [10.57, 9.45, 4.32], "Hf12": [7.35, 9.45, 3.71], "Hf19": [1.03, 6.41, 6.22], "Hf23": [10.15, 9.0, 8.12], "Hf29": [7.01, 9.41, 6.74], "Hf36": [8.35, 6.49, 5.16], "O38": [10.26, 7.85, 1.53], "O40": [9.42, 5.58, 3.63], "O41": [0.98, 7.81, 4.89], "O42": [0.77, 7.46, 10.46], "O45": [8.99, 8.17, 4.23], "O54": [10.31, -0.05, 8.81], "O56": [2.87, 6.78, 7.18], "O58": [3.64, 6.88, -0.07], "O61": [0.05, 3.91, 8.48], "O63": [5.69, 10.45, 4.83], "O65": [0.13, 5.38, 0.51], "O67": [6.9, 9.06, 1.73], "O75": [10.35, 5.67, 5.79], "O78": [6.97, 0.32, 3.11], "O81": [1.59, 4.93, 5.02], "O83": [8.1, -0.98, 8.25], "O88": [1.06, 1.56, 9.11], "O92": [2.69, 3.38, 7.21], "O96": [8.27, 10.49, 5.29], "O98": [1.27, 9.25, 8.51], "O101": [10.66, 9.67, 6.31], "O104": [10.6, 11.45, 4.15], "F109": [9.19, 9.92, 2.6]}}]}